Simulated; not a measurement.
{"formula": "Ag5TeS6", "space_group": "C2/m", "property": "electric field gradients and quadrupole couplings", "method": {"name": "r²SCAN", "program": "dft", "known_error": "In our tests on 74 crystals, 83 quadrupole couplings of various elements lay typically 10% from the measured ones, and within 25% four times in five, though small ones can be far off."}, "notes": ["The gradients are for atoms at rest. Vzz is the tensor's principal value of largest size. A coupling is the size of eQVzz/h, for the isotope's tabulated quadrupole moment Q (Stone, IAEA, INDC(NDS)-0833, 2021). A site's number counts its element's sites in the structure's order.", "Spin–orbit coupling is left out, which can move the gradients at and beside Te. In our tests it moved some heavy elements' by next to nothing, and Bi's in Bi₂Se₃ by over half."], "caution": "Some of these results are doubtful; see the notes after them.", "structure": {"cell": {"a": 6.673, "b": 11.27, "c": 6.605, "beta": 110.75}, "sites": [["Ag", "2a", 0, 0, 0], ["Ag", "4g", 0, 0.341, 0], ["Ag", "4h", 0, 0.1709, 0.5], ["Te", "2d", 0, 0.5, 0.5], ["S", "4i", 0.2353, 0, 0.7203], ["S", "8j", 0.2278, 0.3348, 0.7645]], "relaxed_in": "r²SCAN", "starting_structure": "a calculated one from the Alexandria database"}, "values": {"sites": {"Ag1": {"Vzz_1e21_V_per_m2": 2.39, "asymmetry": 0.03}, "Ag2": {"Vzz_1e21_V_per_m2": -4.98, "asymmetry": 0.12}, "Ag3": {"Vzz_1e21_V_per_m2": 3.52, "asymmetry": 0.2}, "Te": {"Vzz_1e21_V_per_m2": 2.11, "asymmetry": 0.21}, "S1": {"Vzz_1e21_V_per_m2": 4.97, "asymmetry": 0.07, "Vzz_axis": "along its bonds to Ag and Te", "isotope": "33S", "quadrupole_coupling_size_MHz": 8.35, "highest_NQR_line_MHz": 4.18}, "S2": {"Vzz_1e21_V_per_m2": 6.28, "asymmetry": 0.39, "Vzz_axis": "along its bonds to Ag and Te", "isotope": "33S", "quadrupole_coupling_size_MHz": 10.5, "highest_NQR_line_MHz": 5.4}}}, "ground_state": {"method": "r²SCAN", "program": "dft", "energy_above_hull_meV_per_atom": 60, "magnetic_order": "none"}, "notes_on_the_results": {"notes": ["By Löwdin's projections, S1's p orbital along the axis of Vzz holds 1.46 electrons, and the two across it 1.64 each on average; S2's p orbital along the axis of Vzz holds 1.43 electrons, and the two across it 1.65 each on average. These counts move charge from anions to cations, so they compare only between sites with like neighbours, and to about 0.03 electron. In our tests such counts followed large changes of a gradient, but not always those of about 10%.", "At Ag1, Ag2, Ag3 and Te, a coarser mesh of k-points may change the gradient by up to a quarter, or by 0.04 × 10²¹ V/m² where it is small."]}, "run_times": {"this_property": ["r²SCAN single point with electric field gradients, 2 runs (12 atoms): 8 s (448 k-points) and 20 s (768 k-points) on 16 vCPUs.", "r²SCAN single point (12 atoms, 448 k-points): 26 s on 16 vCPUs (Intel Xeon).", "Together these used 14 vCPU-minutes."]}}